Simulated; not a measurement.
{"step": "TaCl5* → TaCl4* + Cl*", "covered_by": "H*, 21 in the cell, or 13.8 a nm²", "face": "TaSi₂(10-12)", "about": "Part of a network of reactions for the thermal atomic layer deposition of TaSi2 on itself. The slab was cut from the crystal at rev-vdW-DF2's lattice (a = 4.800, c = 6.586 Å), and is 7.6 Å thick, with its lowest 52% of atoms held and Si outermost. In rev-vdW-DF2 it had the lowest surface energy of 24 endings of 6 low-index faces that aren't polar, each in its smallest cell, at chemical potentials midway between those of the film's equilibria with its two neighbouring solids. In rev-vdW-DF2's tests of this slab with Cl, CO and an adatom, a finer k-mesh than the energies' moved an energy of adsorption by up to 0.009 eV (0.6%), a wider cell (where the site was the same) by 0.01 eV (0.7%), and more held layers by 0.06 eV (3.8%), where the percentages are of those energies' mean size.", "method": "Plane-wave PAW DFT in our DFT code. rev-vdW-DF2 made the structures and vibrations, from starts that learned potentials proposed, and r²SCAN+rVV10, optB88-vdW and RPBE are single points on those structures. optB88-vdW is close kin to rev-vdW-DF2, so their agreement shows little. RPBE has no dispersion, so it binds large fragments too weakly, to the slab and to each other. A star marks what is adsorbed. Energies are electronic, with no zero-point energy unless they say so. PET-MAD ran with D3 dispersion. The slab is Ta27Si60, with its lowest 45 atoms held, in a cell of 1.53 nm² by 27.5 Å, with a dipole correction. Its k-mesh is 2×2 shifted for structures and 3×3 shifted for energies, which are extrapolated from a Gaussian smearing of 0.2 eV. Each energy had a search for lower electronic states. rev-vdW-DF2's also tested for a magnet, and the other methods have spin only where it found one. In a bond or a structure the slab's atoms are marked (s) and the layer's (l), and z is from the slab's highest atom under the layer alone. Atoms count as bonded within 1.22 times the sum of their covalent radii plus 0.1 Å, and hollows of different stacking aren't told apart. Wavenumbers are with the slab held still, so by the reduced mass the stretch of a bond to one of its atoms is too low, by up to about half where that atom is much the lighter. The layer is held still too, so the stretch of a heavy atom's bond to one of its light atoms can be several times too low. The layer's copies are spectators, and whatever the equation names is added to them. Every structure has that same count, which stay whole on the slab but are arranged anew, and its energy is taken against the layer alone, as its own search arranged it, which needn't be the lowest way. What is added can squeeze the spectators into the rest of a small cell, which can cost more than on a wide face at this coverage. Only a metal atom that is added, bare or in a complex, may bond to spectators, and not if one of its ligands is their like. Any other bond to one counts as another species, and so as another step. Whether such a layer would form, or last at a process's temperature, isn't tested here. Each reactant and product is at its lowest found, in a cell of its own with the whole layer. But TaCl5* was sought by landing the free molecule, so a lower form may lie behind a barrier. A path may pass through such a form, and the values still count from the given one.", "the_layer_alone_in_rev-vdW-DF2": {"copies_by_their_bonds": {"H to 1 Si and 1 Ta": 13, "H to 1 Si": 7, "H to 2 Ta": 1}}, "search": "The learned potential PET-MAD began 18 scans and 40 guesses with the bonds half made, tried tops in 96 further arrangements of the spectators, and refined the lowest. DFT tried 3 of its lowest paths, and a lower one may exist. Moves between sites, of the spectators too, are taken to be faster than the step.", "known_errors": ["Against 15 barriers of small molecules on Ru, Rh, Ir and NiAl, derived from measurements (three are those of functionals that match molecular beams, one of them RPBE), the mean absolute error was 0.41 eV (46% of the mean size) in rev-vdW-DF2, 0.50 (55%) in r²SCAN+rVV10, 0.35 (39%) in optB88-vdW and 0.16 (18%) in RPBE. On average rev-vdW-DF2 put the 7 from the gas 0.56 eV (77%) too low, the 5 splittings on the surface 0.29 eV (31%) too low and the 3 recombinations 0.28 eV (22%) too high. In rev-vdW-DF2, 29 differences between them of over 0.2 eV (0.87 on average) were 58% off, and 86% had the right sign. So rev-vdW-DF2 missed our pass mark (0.2 eV and 25%, with differences under 50% off and 85% right in sign). RPBE met it. Trends between faces are barely tested. No measured case had a halogen, a precursor or a large ligand, or was on Mo or a silicide.", "In all 26 whole reactions that were checked against tabulated enthalpies (of metal halides, carbonyls and RuO₄), all four methods put the way from the gaseous precursor to the film too far uphill, by a mean 1.6 to 1.9 eV a molecule (47% to 57% of the mean size). Their spread doesn't show this error, and how it's shared among the steps is unknown.", "That check is of clean faces. Among spectators only two values were checked, water's binding among O on Ru and CO's barrier to burning among O on Rh (with 0.44 of a layer, against the measured 0.5), and the mean absolute error was 0.18 eV (20% of the mean size) in rev-vdW-DF2, 0.33 (37%) in r²SCAN+rVV10, 0.18 (21%) in optB88-vdW and 0.27 (30%) in RPBE. These are too few for a pass.", "A lower arrangement may exist. A fragment that is no step's reactant has seldom had such a start.", "Of 161 random states and tops on covered faces, a search twice as long from another seed found one lower by over 0.1 eV for 29 (18%), by 1.12 eV at most, and only a higher one for 25. It found one for 1 of the 2 that had none.", "In 14 random cases with no spin in the narrower cells, VASP's r²SCAN+rVV10 gave the saddles' heights over their two ends within 0.008 eV of this program's on average (1.0% of their mean size), and 0.04 eV at worst."], "outcome": "The top is a saddle that was converged on DFT's forces, with a negative curvature along its mode. DFT relaxations from its two sides gave the structures before and after it. Those could stop at 0.05 eV/Å, so either may be a shelf and no true minimum.", "top_above_the_reactants_eV": {"covered": {"rev-vdW-DF2": 0.97, "r²SCAN+rVV10": 1.01, "optB88-vdW": 0.94, "RPBE": 1.13, "range": "0.19 eV, 19% of their mean size (0.07 eV without RPBE)"}, "clean": {"rev-vdW-DF2": 0.28, "r²SCAN+rVV10": 0.27, "optB88-vdW": 0.27, "RPBE": 0.24}}, "top_above_the_free_molecule_eV": {"covered": {"rev-vdW-DF2": 0.02, "r²SCAN+rVV10": 0.0, "optB88-vdW": -0.17, "RPBE": 1.28, "range": "1.45 eV, 395% of their mean size (0.19 eV without RPBE)", "signs": "differ, but only by RPBE's"}, "clean": {"rev-vdW-DF2": -1.53, "r²SCAN+rVV10": -1.59, "optB88-vdW": -1.39, "RPBE": 0.18}}, "rise_of_the_top_from_the_clean_face_eV": {"rev-vdW-DF2": 1.55, "r²SCAN+rVV10": 1.59, "optB88-vdW": 1.22, "RPBE": 1.09, "range": "0.50 eV, 37% of their mean size (0.37 eV without RPBE)", "signs": "agree"}, "rates": {"about": "By transition-state theory, at kT/h over the highest in free energy of the top and the two sides, with no tunnelling, diffusion or count of equivalent paths. Where two fragments meet, a constant is per site, and is to be multiplied by both coverages. The adsorbate's atoms vibrate harmonically on a rigid slab, with imaginary modes and those under 50 cm⁻¹ raised to that, which understates the entropy of what is loosely bound. They leave out the layer's own vibrations and the entropy of its arrangements. The products apart have no energy here, so no rise to them is counted.", "°C": [200, 300, 400], "forward": {"rev-vdW-DF2_zero_point_change_to_the_top_eV": 0.0, "rev-vdW-DF2_prefactor_over_the_top_at_300_°C_per_s": "8.4e+11", "log10_rate_constant_per_s": {"rev-vdW-DF2": [1.6, 3.4, 4.7], "r²SCAN+rVV10": [1.2, 3.1, 4.4], "optB88-vdW": [1.9, 3.6, 4.9], "RPBE": [-0.1, 2.0, 3.5], "range": [2.0, 1.6, 1.4], "range_without_RPBE": [0.7, 0.5, 0.5]}}, "from_the_gas": {"about": "Of an ideal gas that is trapped at every collision, and then either leaves or takes this step, on 15 sites a nm². It assumes a free way to where the path begins, which may be a ready hole in the layer, so the real chance may be orders of magnitude lower.", "collisions_per_site_and_s_at_10_Pa": [4300.0, 3900.0, 3600.0], "log10_chance_per_collision_if_the_way_in_is_free": {"rev-vdW-DF2": [-5.9, -5.6, -5.4], "r²SCAN+rVV10": [-5.6, -5.4, -5.3], "optB88-vdW": [-3.8, -3.9, -4.0], "RPBE": [-19.2, -16.7, -14.8], "range": [15.4, 12.8, 10.8], "range_without_RPBE": [2.1, 1.7, 1.4]}}}, "in_rev-vdW-DF2": {"apart": {"TaCl5*": "no bond to the slab; Ta to a spectator's H"}, "along_the_path": {"before": {"eV_against_the_top_on_the_structures_mesh": -0.92, "parting_Ta1–Cl5_Å": 2.34, "bonded": "no bond to the slab; Ta to a spectator's H"}, "top": {"eV_against_the_top_on_the_structures_mesh": 0.0, "parting_Ta1–Cl5_Å": 3.85, "bonded": "Ta to 1 Si; Cl to 1 Si; Ta to a spectator's H"}, "after": {"eV_against_the_top_on_the_structures_mesh": -0.27, "parting_Ta1–Cl5_Å": 4.71, "bonded": "Ta to 1 Si and 1 Ta; Cl to 1 Si; Ta to a spectator's H (×2)"}}, "at_the_top": {"bonds_to_the_slab_Å": {"Ta1–Si(s)": [3.1], "Cl5–Si(s)": [2.13]}, "own_bonds_Å": {"Ta1–Cl2": 2.3, "Ta1–Cl3": 2.28, "Ta1–Cl4": 2.31, "Ta1–Cl6": 2.27}, "bader_charge_e": -0.47, "bader_charges_e": {"Ta1": 2.25, "Cl2": -0.51, "Cl3": -0.5, "Cl4": -0.51, "Cl5": -0.74, "Cl6": -0.46}, "work_function_eV": {"the_layer_alone": 4.7, "with_it": 4.76}, "wavenumbers_cm-1": "13i 30 37 54 83 94 104 111 114 120 127 153 155 309 350 362 376 388", "to_the_nearest_spectators_Å": ["Ta1–H(l) 1.84", "Cl5–H(l) 2.69", "Cl5–H(l) 2.80"], "structure_Å": "Ta1 0.00 0.00 2.58; Cl2 1.58 1.60 2.10; Cl3 -1.82 1.33 2.91; Cl4 -1.07 -2.04 2.36; Cl5 3.39 -1.71 1.97; Cl6 0.78 -0.43 4.67; Si(s) 0.14 -0.52 -0.47; Si(s) 3.21 -2.81 0.15; H(l) 0.81 -0.71 1.09; H(l) 1.82 -2.02 -0.19; H(l) 2.62 -4.07 0.67"}}, "notes": ["TaCl5* is bound differently on the clean face (Ta to 5 Si and 2 Ta; Cl to 1 Si (×2); Cl to 1 Ta (×2)), so the two faces' values are of unlike states.", "The two faces' tops are bound in unlike ways, so their difference includes a change of path.", "In RPBE the reactant lies above the free molecule at this structure, so barriers and rates from that state mean little there."], "doubts": ["The barrier to getting through the layer from the gas has no estimate here, and may be what limits this step."], "notes_on_the_results": {"doubts": ["The top, with the layer, moves an atom of the slab by about 1.68 Å, so it doesn't simply lie on the face as that was cut."]}, "run_times": ["a search for a fragment's layers with the learned potential PET-MAD (123 atoms): 3,215 s on 16 vCPUs (AMD EPYC).", "anneals by molecular dynamics, and relaxations with a learned potential, and not DFT (108 atoms): 115 s on one shared H100.", "relaxations with a learned potential, and not DFT (108 atoms): 1 s on one shared H100.", "rev-vdW-DF2 relaxation of a slab in our DFT code, 5 runs (108 atoms): 78 to 240 s each on 16 vCPUs (AMD EPYC, Intel Xeon).", "rev-vdW-DF2 single point on a slab in our DFT code, with a search for lower electronic states, 4 runs (108 to 114 atoms): 32 to 626 s each on 16 vCPUs (AMD EPYC, Intel Xeon).", "a search for a fragment's poses with the learned potential PET-MAD (93 atoms): 1,652 s on 16 vCPUs (AMD EPYC).", "a search for a step's saddles with the learned potential PET-MAD, 2 runs (93 to 114 atoms): 763 to 3,594 s each on 16 vCPUs (AMD EPYC, Intel Xeon).", "a search for a fragment's poses among spectators with the learned potential PET-MAD (114 atoms): 1,238 s on 16 vCPUs (AMD EPYC).", "rev-vdW-DF2 search for a saddle and its ends in our DFT code, with the learned potential PET-MAD choosing the steps (114 atoms): 1,941 s on 16 vCPUs (Intel Xeon).", "r²SCAN+rVV10 single point on a slab in our DFT code, with a search for lower electronic states, 2 runs (108 to 114 atoms): 228 to 437 s each on 16 vCPUs (AMD EPYC, Intel Xeon).", "optB88-vdW single point on a slab in our DFT code, with a search for lower electronic states, 2 runs (108 to 114 atoms): 111 to 122 s each on 16 vCPUs (Intel Xeon).", "RPBE single point on a slab in our DFT code, with a search for lower electronic states, 2 runs (108 to 114 atoms): 64 to 127 s each on 16 vCPUs (AMD EPYC, Intel Xeon).", "rev-vdW-DF2 force constants of an adsorbate by finite differences in our DFT code (114 atoms): 1,165 s on 16 vCPUs (Intel Xeon)."]}